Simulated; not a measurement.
{"formula": "Ag2CdGeTe2Se2", "space_group": "Fmm2", "property": "point defect", "of": {"defect": "Se vacancy"}, "method": {"name": "HSE06 supercell at one k-point, with the atoms held where r²SCAN+rVV10 left them after a search in PBEsol, and corrected for its size", "program": "VASP 6.6.1, with our DFT code for the band gap and the permittivities, and pydefect 0.10.1 for the correction", "known_error": "Seven anion vacancies' levels were 0.5 eV from measured ones on average; those tests had no host whose gap r²SCAN closes."}, "notes": ["The remaining notes are on the crystal's structure and ground state.", "r²SCAN+rVV10 puts Cu's and Ag's filled d levels too high, so such a compound's gap is typically 0.6 to 1.1 eV too narrow, and can close."], "caution": "Some of these results are doubtful; see the notes after them.", "structure": {"cell": {"a": 8.509, "b": 8.783, "c": 12.304}, "sites": [["Ag", "8b", 0.25, 0.25, 0], ["Cd", "4a", 0, 0, 0.228], ["Ge", "4a", 0, 0, 0.7314], ["Te", "8c", 0, 0.2349, 0.8582], ["Se", "8d", 0.2265, 0, 0.6141]], "relaxed_in": "r²SCAN+rVV10", "starting_structure": "a calculated one from the Open Quantum Materials Database"}, "values": {"host_band_gap_eV": 0.48, "stable_charges": [0], "further_charges_may_be_stable": true, "transition_levels": []}, "ground_state": {"method": "r²SCAN+rVV10", "program": "our DFT code", "energy_above_hull_meV_per_atom": 44, "magnetic_order": "none"}, "notes_on_the_results": {"notes": ["Charges from +2 to 0 were calculated, in a supercell of 48 atoms whose images lie 11.5 Å apart. There, at one mean-value k-point, away from Γ, VASP relaxed six defect structures with PBEsol, and then, with r²SCAN+rVV10, the best at each charge that the defect held. A relaxation stops, often at its first step in the second functional, once it is predicted to gain under 4 meV more in the first or 8 meV in the second, and that gain is counted. One that runs out of steps may have up to 50 meV left. The size correction (after Kumagai and Oba) uses a static permittivity taken as 10.9 to 13.5 by axis. In our DFT code's perturbation theory with r²SCAN a polar vibration is too near zero in frequency to fix the permittivity, and that vibration is taken as real and very soft. That functional gives this crystal next to no gap, so the permittivity is a rough one, from a coarse k-mesh that avoids the points of high symmetry.", "VASP then ran HSE06 on one of the defect's structures and on the perfect cell, with the atoms held. Those are the states that were stable in r²SCAN or might become so, and the hybrid hasn't tested any other charge. The valence-band top is the perfect cell's highest level, moved by r²SCAN's step from its k-point to the true top, and the gap of 0.5 eV is HSE06's by our DFT code. Spin–orbit coupling is left out, and may narrow that gap by up to a few tenths of an eV.", "The defect is neutral at every Fermi level, with no level found in the gap. No positive state was found to be stable in the gap. No negative state was found to be stable in the gap.", "Counting from the valence-band top, the study from r²SCAN+rVV10's energies, in the same gap, has no level in the gap.", "At a charge of 0, its nearest Ge (at first 2.41 Å away) moves about 0.5 Å inwards, its 2 nearest Ag (at first 2.61 Å away) move about 0.7 Å outwards, and its nearest Cd (at first 2.72 Å away) moves about 0.95 Å outwards.", "No run was made at a negative charge, since the search stops where PBEsol shows no level of the defect's own for more electrons, so such a state isn't ruled out.", "In r²SCAN+rVV10 the crystal's bands meet or nearly do, so its step to the valence-band top is rough."]}, "run_times": {"this_property": ["Our DFT code, r²SCAN single point, 2 runs (8 atoms): 11 s (45 k-points) and 34 s (400 k-points) on 4 vCPUs (AMD EPYC).", "Our DFT code, r²SCAN single point with band energies, 2 runs (8 atoms, 200 k-points): 22 s (bands at 193 k-points) and 29 s (bands at 550 k-points) on 16 vCPUs (AMD EPYC).", "Our DFT code, r²SCAN single point with band energies, 3 runs (8 atoms): from 13 s (75 k-points, bands at 4 k-points) to 33 s (200 k-points, bands at 15 k-points) on 4 vCPUs, summing to 60 s.", "Our DFT code, HSE06 single point with band energies, 2 runs (8 atoms, 75 k-points): 2.1 min (bands at 3 k-points) and 2.1 min (bands at 4 k-points) on 16 vCPUs (AMD EPYC).", "Our DFT code, HSE06 single point (8 atoms, 75 k-points): 89 s on 16 vCPUs (AMD EPYC).", "Our DFT code, r²SCAN DFPT permittivity and Born charges with their ground state (8 atoms, 32 k-points): 9.0 min on 4 vCPUs (AMD EPYC).", "Our DFT code, r²SCAN DFPT Γ-point phonons with their ground state (8 atoms, 32 k-points): 14 min on 16 vCPUs (AMD EPYC).", "pydefect, finite-size charge corrections, 3 runs: 2 to 3 s each on 4 vCPUs (AMD EPYC), summing to 7 s.", "Its runs, timed or not, include those on the perfect crystal, and the semilocal search for the defect's structures."]}}